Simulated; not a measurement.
{"formula": "Ba5SrPt4", "space_group": "C2/m", "property": "plasma frequency and Fermi velocity", "method": {"name": "r²SCAN", "program": "The DFT code and BoltzTraP2 26.3.1", "known_error": "In our tests on 28 metals, its plasma frequencies missed the measured ones by 13% in the median and were mostly too high, most of all in the magnets Fe and FeSn, at 1.7 and 2.6 times the measured."}, "notes": ["BoltzTraP2 interpolated the bands from 1171 irreducible k-points. The sums over the Fermi surface are at 300 K, without spin–orbit coupling. The plasma frequency is Drude's, unscreened. All electrons are taken to have one mean free path λ, which isn't calculated. Correlations that make electrons heavier are left out.", "These are the figures of the magnetic order that is given, and can change much with that order."], "caution": "The crystal's structure or ground state is in some doubt; see the notes after the results.", "structure": {"cell": {"a": 19.588, "b": 4.529, "c": 8.974, "beta": 103.91}, "sites": [["Ba", "2a", 0, 0, 0], ["Ba", "4i", 0.3353, 0, 0.6447], ["Ba", "4i", 0.3413, 0, 0.1826], ["Sr", "2c", 0, 0, 0.5], ["Pt", "4i", 0.1677, 0, 0.5946], ["Pt", "4i", 0.499, 0, 0.75]], "relaxed_in": "r²SCAN", "starting_structure": "a calculated one from the Alexandria database"}, "values": {"plasma_frequency_eV": 2.03, "rms_fermi_velocity_1e5_m_per_s": 3.84, "resistivity_times_mean_free_path_1e-16_ohm_m2": 48.9, "lowest_plasma_frequency_eV": 1.88, "highest_plasma_frequency_eV": 2.17, "resistivity_times_mean_free_path_along_best_axis_1e-16_ohm_m2": 44.2, "resistivity_times_mean_free_path_along_worst_axis_1e-16_ohm_m2": 56.3, "spin_polarisation_of_current_percent": 2}, "ground_state": {"method": "r²SCAN", "program": "dft", "energy_above_hull_meV_per_atom": 53, "magnetic_order": "ferromagnetic", "kind_of_order_is_decided_in_this_method": false}, "notes_on_the_results": {"notes": ["The plasma frequency is 2.17 eV normal to the ab plane, 2.02 along b and 1.88 along a, with a root mean square of 2.03.", "The resistivity times λ is 44.2 × 10⁻¹⁶ Ω m² at 6° from the normal to the ab plane, 47.7 along b and 56.3 at 6° from a, with a harmonic mean of 48.9.", "The mean plasma frequency is 1.45 eV for the majority spin and 1.42 eV for the minority spin, which add in squares. In these sums the two spins have 0.16 and 0.25 states per eV and atom, with root-mean-square velocities of 4.45 and 3.41 × 10⁵ m/s. With one relaxation time, the current's spin polarisation is 2%, in favour of the majority spin.", "The remaining notes are on the crystal's structure and ground state.", "The magnetic order is undecided, since no order with opposed spins was tried. DFT often gives a metal weak moments that the real one lacks, so this one's may not be real."]}, "run_times": {"this_property": ["r²SCAN single point with band energies, 8 runs (10 atoms, 270 k-points, spin-polarised): from 44 s (bands at 384 k-points) to 97 s (bands at 320 k-points) on 16 vCPUs (AMD EPYC), summing to 9.4 min.", "BoltzTraP2, band interpolation and Boltzmann transport, 4 runs (10 atoms, 9 bands): from 2 s (58 irreducible k-points) to 7 s (1,171 irreducible k-points) on 4 vCPUs (AMD EPYC), summing to 15 s.", "Together these used 2.5 vCPU-hours."]}}